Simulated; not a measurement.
{"series": "Exchange of hydroxide, oxide or water for C₆H₉NO₆, to give M(IV) with 1 × nitrilotriacetate, at a net charge of 0", "what_changes": "the element M", "about": "These values are gathered from the members' own records, and the series may have further members that aren't given here. A pair of members is compared in the methods that have both. The methods disagree on it if two put it in opposite orders, each by more than any stated margin, and it's otherwise too close to tell if one is within that margin. Signs are counted likewise. A percentage is null where the mean size is within the margin. Agreement between methods doesn't show that they're right.", "quantities": [{"quantity": "log₁₀ K of exchange, with 12 outer waters", "methods_and_checks": ["Single points in def2-TZVPD and SMD water, with any CCSD(T) in a local approximation (DLPNO) and near its basis limit, on B3LYP-D4's structures and vibrations of the lowest forms that a learned potential proposed, at 25 °C. Any CCSD(T) has ωB97M-V's outer waters. All methods share their arrangements, which scatter by about 6 kJ/mol a solute, so small differences between members may be chance. We found too few measured constants of this sort to check it. As a rough guide, this is the check of our binding constants. Against 553 binding constants that were measured, or follow from measured constants, ωB97M-V's values with 12 outer waters were 2.5 powers of ten off on average (50% of their mean size), with a mean error of +1.8."], "members": [{"member": "Ti", "note": "[Ti(OH)₄(H₂O)₂] + C₆H₉NO₆ ⇌ [Ti(C₆H₆NO₆)(OH)(H₂O)] + 4 H₂O. Its record lists a doubt.", "ωB97M-V": 15.0, "PBE0-D3(BJ)": 17.7, "r²SCAN-D4": 12.9}, {"member": "Zr", "note": "[Zr(OH)₄(H₂O)₂] + C₆H₉NO₆ ⇌ [Zr(C₆H₆NO₆)(OH)(H₂O)₃] + 2 H₂O. Its record lists a doubt.", "ωB97M-V": 21.9, "PBE0-D3(BJ)": 19.4, "r²SCAN-D4": 18.4}, {"member": "Hf", "note": "[Hf(OH)₄(H₂O)₂] + C₆H₉NO₆ ⇌ [Hf(C₆H₆NO₆)(OH)(H₂O)₃] + 2 H₂O. Its record lists a doubt.", "ωB97M-V": 18.6, "PBE0-D3(BJ)": 15.6, "r²SCAN-D4": 14.8}], "agreement": {"margin": 0.5, "all methods": {"on_each_member's_sign": {"agree": 3, "disagree": 0}, "on_each_pair's_order": {"agree": 2, "disagree": 1}}, "PBE0-D3(BJ) against ωB97M-V": {"on_each_member's_sign": {"agree": 3, "disagree": 0}, "on_each_pair's_order": {"agree": 2, "disagree": 1}, "mean_difference": -0.933, "mean_absolute_difference_as_percent_of_the_mean_size": 14.8, "mean_absolute_difference_in_changes_between_members_as_percent_of_their_mean_size": 82.6}, "r²SCAN-D4 against ωB97M-V": {"on_each_member's_sign": {"agree": 3, "disagree": 0}, "on_each_pair's_order": {"agree": 3, "disagree": 0}, "mean_difference": -3.13, "mean_absolute_difference_as_percent_of_the_mean_size": 16.9, "mean_absolute_difference_in_changes_between_members_as_percent_of_their_mean_size": 24.6}}}, {"quantity": "log₁₀ K of exchange, with no outer waters", "methods_and_checks": ["Single points in def2-TZVPD and SMD water, with any CCSD(T) in a local approximation (DLPNO) and near its basis limit, on B3LYP-D4's structures and vibrations of the lowest forms that a learned potential proposed, at 25 °C. Each species' form was chosen by ωB97M-V, allowing for outer waters, and so needn't be its lowest without them, or in another method. We found too few measured constants of this sort to check it. As a rough guide, this is the check of our binding constants. Against 553 binding constants that were measured, or follow from measured constants, ωB97M-V's values with no outer waters were 9.3 powers of ten off on average (185% of their mean size), with a mean error of +9.3."], "members": [{"member": "Ti", "note": "[Ti(OH)₄(H₂O)₂] + C₆H₉NO₆ ⇌ [Ti(C₆H₆NO₆)(OH)(H₂O)] + 4 H₂O. Its record lists a doubt.", "ωB97M-V": 19.6, "PBE0-D3(BJ)": 21.3, "r²SCAN-D4": 18.4, "LC-ωPBE-D3(BJ)": 22.1}, {"member": "Zr", "note": "[Zr(OH)₄(H₂O)₂] + C₆H₉NO₆ ⇌ [Zr(C₆H₆NO₆)(OH)(H₂O)₃] + 2 H₂O. Its record lists a doubt.", "ωB97M-V": 22.1, "PBE0-D3(BJ)": 20.9, "r²SCAN-D4": 20.3, "LC-ωPBE-D3(BJ)": 22.4}, {"member": "Hf", "note": "[Hf(OH)₄(H₂O)₂] + C₆H₉NO₆ ⇌ [Hf(C₆H₆NO₆)(OH)(H₂O)₃] + 2 H₂O. Its record lists a doubt.", "ωB97M-V": 22.2, "PBE0-D3(BJ)": 20.4, "r²SCAN-D4": 19.9, "LC-ωPBE-D3(BJ)": 22.2}], "agreement": {"margin": 0.5, "all methods": {"on_each_member's_sign": {"agree": 3, "disagree": 0}, "on_each_pair's_order": {"agree": 0, "disagree": 1, "too_close_to_tell": 2}}, "PBE0-D3(BJ) against ωB97M-V": {"on_each_member's_sign": {"agree": 3, "disagree": 0}, "on_each_pair's_order": {"agree": 0, "disagree": 1, "too_close_to_tell": 2}, "mean_difference": -0.433, "mean_absolute_difference_as_percent_of_the_mean_size": 7.4, "mean_absolute_difference_in_changes_between_members_as_percent_of_their_mean_size": 134.6}, "r²SCAN-D4 against ωB97M-V": {"on_each_member's_sign": {"agree": 3, "disagree": 0}, "on_each_pair's_order": {"agree": 2, "disagree": 0, "too_close_to_tell": 1}, "mean_difference": -1.77, "mean_absolute_difference_as_percent_of_the_mean_size": 8.3, "mean_absolute_difference_in_changes_between_members_as_percent_of_their_mean_size": 42.3}, "LC-ωPBE-D3(BJ) against ωB97M-V": {"on_each_member's_sign": {"agree": 3, "disagree": 0}, "on_each_pair's_order": {"agree": 0, "disagree": 0, "too_close_to_tell": 3}, "mean_difference": 0.933, "mean_absolute_difference_as_percent_of_the_mean_size": 4.4, "mean_absolute_difference_in_changes_between_members_as_percent_of_their_mean_size": 96.2}}}, {"quantity": "the product's shortest bond from the centre to that ligand, in Å", "methods_and_checks": ["B3LYP-D4 in C-PCM water, with no outer waters. Each species' form was chosen by ωB97M-V, allowing for outer waters, and so needn't be its lowest without them, or in another method."], "members": [{"member": "Ti", "note": "In [Ti(C₆H₆NO₆)(OH)(H₂O)].", "B3LYP-D4": 1.924}, {"member": "Zr", "note": "In [Zr(C₆H₆NO₆)(OH)(H₂O)₃].", "B3LYP-D4": 2.146}, {"member": "Hf", "note": "In [Hf(C₆H₆NO₆)(OH)(H₂O)₃].", "B3LYP-D4": 2.139}]}]}